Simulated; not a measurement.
{"formula": "C26H42Si2", "space_group": "P-1", "property": "effective masses", "method": {"name": "r²SCAN+rVV10 without spin–orbit coupling or phonons, as the bare bands' conductivity masses, averaged over each edge's carriers at 300 K", "program": "The DFT code and BoltzTraP2 26.3.1"}, "notes": ["A carrier's mass is the harmonic mean over directions.", "The distance to the next band is the least at one k-point, among the states within 0.1 eV of the edge.", "A density-of-states mass gives the effective density of states at 300 K, and can lie under the conductivity mass where a band isn't parabolic.", "Values are capped at 50 mₑ. A heavier mass is only rough, and the interpolation's noise can make it far too light.", "Coordinates of k are in the reciprocal axes of the conventional cell.", "The remaining notes are on the crystal's structure and ground state.", "In a crystal of molecules, the gap in r²SCAN+rVV10 was typically 35 to 45% narrower than by G₀W₀ in our tests."], "values": {"electron_mass_mₑ": 12, "electron_masses_by_direction_mₑ": {"at 22° from the normal to the bc plane": 6.2, "at 25° from [1−1−1]": 18, "at 21° from [01−1]": 34}, "electron_density_of_states_mass_mₑ": 7.4, "effective_density_of_conduction_states_at_300_K_per_cm3": 5e+20, "conduction_bottom_at": "zone-boundary point k = (0.5, 0, 0)", "distance_to_the_next_conduction_band_eV": 0.0, "hole_mass_mₑ": 5.9, "hole_masses_by_direction_mₑ": {"at 6° from [111]": 2.5, "at 16° from [1−11]": 12, "at 20° from a": "over 50"}, "hole_density_of_states_mass_mₑ": 7.5, "effective_density_of_valence_states_at_300_K_per_cm3": 5.2e+20, "valence_top_at": "zone-boundary point k = (0.5, 0, 0)", "distance_to_the_next_valence_band_eV": 0.0}, "structure": {"cell": {"a": 7.101, "b": 8.608, "c": 11.03, "alpha": 104.39, "beta": 100.37, "gamma": 98.17}, "sites": [["Si", "2i", 0.1344, 0.1353, 0.2911], ["C", "2i", 0.0535, 0.7524, 0.5023], ["C", "2i", 0.057, 0.0497, 0.7825], ["C", "2i", 0.0757, 0.2838, 0.196], ["C", "2i", 0.126, 0.672, 0.8057], ["C", "2i", 0.1364, 0.1996, 0.4682], ["C", "2i", 0.1784, 0.1752, 0.8398], ["C", "2i", 0.2352, 0.4382, 0.2352], ["C", "2i", 0.3133, 0.3327, 0.5468], ["C", "2i", 0.3122, 0.3097, 0.9045], ["C", "2i", 0.3703, 0.0698, 0.2657], ["C", "2i", 0.3796, 0.0291, 0.1242], ["C", "2i", 0.4021, 0.9244, 0.318], ["C", "2i", 0.435, 0.4329, 0.9663], ["H", "2i", 0.0543, 0.7391, 0.4011], ["H", "2i", 0.0697, 0.6355, 0.5209], ["H", "2i", 0.0758, 0.2152, 0.0975], ["H", "2i", 0.131, 0.5916, 0.7131], ["H", "2i", 0.1512, 0.0885, 0.4982], ["H", "2i", 0.1604, 0.6065, 0.8775], ["H", "2i", 0.1826, 0.8431, 0.5606], ["H", "2i", 0.2068, 0.5132, 0.1696], ["H", "2i", 0.2418, 0.7799, 0.8288], ["H", "2i", 0.2393, 0.5135, 0.3316], ["H", "2i", 0.2557, 0.9335, 0.0647], ["H", "2i", 0.3079, 0.4482, 0.5229], ["H", "2i", 0.2966, 0.8142, 0.2596], ["H", "2i", 0.3178, 0.3565, 0.6496], ["H", "2i", 0.379, 0.1352, 0.0868], ["H", "2i", 0.3807, 0.4109, 0.2339], ["H", "2i", 0.3858, 0.944, 0.4169], ["H", "2i", 0.4513, 0.2982, 0.5315], ["H", "2i", 0.4879, 0.175, 0.3198], ["H", "2i", 0.452, 0.1011, 0.6853], ["H", "2i", 0.5124, 0.9834, 0.1108]], "relaxed_in": "r²SCAN+rVV10", "starting_structure": "a measured one from the Crystallography Open Database"}, "ground_state": {"method": "r²SCAN+rVV10", "program": "dft", "energy_above_hull_meV_per_atom": 172, "magnetic_order": "none"}, "notes_on_the_results": {"notes": ["Holes, whose edge lies at the zone-boundary point k = (0.5, 0, 0): 2.46 mₑ at 6° from [111], 12.1 at 16° from [1−11] and 66 at 20° from a, with a harmonic mean of 5.94. Their density-of-states mass, with all bands and valleys, is 7.50 mₑ. At the edge's own wavevector, the next band lies 0.08 eV lower. Among the states within 0.1 eV of the edge, that vertical distance falls to zero.", "The remaining notes are on the crystal's structure and ground state.", "Its volume ends 7% smaller than in the measured structure from which it began. The calculation leaves out thermal and zero-point expansion."], "on_the_method": {"known_error": "We have no test on crystals of molecules or on bands as narrow as its electrons' and holes', whose masses depend strongly on the functional, and whose real carriers often hop as small polarons."}}, "run_times": {"this_property": ["r²SCAN+rVV10 single point with band energies, 5 runs (70 atoms, 18 k-points): from 12 s (bands at 50 k-points) to 45 s (bands at 199 k-points) on 16 vCPUs, summing to 2.5 min.", "BoltzTraP2, band interpolation and Boltzmann transport (70 atoms, 4 bands, 499 irreducible k-points): 4 s on 4 vCPUs (AMD EPYC).", "Together these used 41 vCPU-minutes."]}}